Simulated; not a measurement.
{"fragment": "C", "formula": "C", "face": "IrAl(110)", "about": "Part of a network of reactions for the thermal atomic layer deposition of IrAl on itself. The slab was cut from the crystal at rev-vdW-DF2's lattice (a = 3.006 Å), and is 6.5 Å thick, with its lowest 50% of atoms held and Al and Ir outermost. In rev-vdW-DF2 it had the lowest surface energy, by only 1 to 3%, of 8 endings of 5 low-index faces that aren't polar, each in its smallest cell, at chemical potentials midway between those of the film's equilibria with its two neighbouring solids. In rev-vdW-DF2's tests of this slab with Cl, CO and an adatom, a finer k-mesh than the energies' moved an energy of adsorption by up to 0.04 eV (2.2%), a wider cell (where the site was the same) by 0.02 eV (1.0%), and more held layers by 0.08 eV (4.1%), where the percentages are of those energies' mean size.", "method": "Plane-wave PAW DFT. rev-vdW-DF2 made the structures and vibrations, from starts that learned potentials proposed, and r²SCAN+rVV10, optB88-vdW and RPBE are single points on those structures. optB88-vdW is close kin to rev-vdW-DF2, so their agreement shows little, and RPBE has no dispersion, so it binds large fragments too weakly. A star marks what is adsorbed. Each fragment is alone in its cell on a clean face, where a film that grows is crowded and rough. Energies are electronic, with no zero-point energy unless they say so. The slab is Al32Ir32, with its lowest 32 atoms held, in a cell of 1.02 nm² by 20 Å, with a dipole correction. Its k-mesh is 2×2 shifted for structures and 3×3 for energies, which are extrapolated from a Gaussian smearing of 0.2 eV. Each energy had a search for lower electronic states. rev-vdW-DF2's also tested for a magnet, and the other methods have spin only where it found one. Free molecules and solids were relaxed in rev-vdW-DF2 too, in cells and meshes of their own, and each method has one cutoff for them and the slab. Atoms count as bonded within 1.22 times the sum of their covalent radii plus 0.1 Å, and hollows of different stacking aren't told apart. Wavenumbers are with the slab held still, so by the reduced mass the stretch of a bond to one of its atoms is too low, by up to about half where that atom is much the lighter.", "search": "The learned potential PET-MAD relaxed 32 starts, which were made by docking it at random sites. Another learned potential relaxed 48 more starts. DFT relaxed 4 of the proposed structures.", "known_errors": ["Against 9 binding energies of H, O and small molecules on Ru, Rh and Ir, derived from measurements, the mean absolute error was 0.33 eV (29% of the mean size) in rev-vdW-DF2, 0.49 (43%) in r²SCAN+rVV10, 0.33 (29%) in optB88-vdW and 0.29 (25%) in RPBE. In rev-vdW-DF2, all of them were too strong. RPBE's error is mostly that of NH₃ and two alkanes, which it binds too weakly or not at all. In rev-vdW-DF2, 7 differences between them of over 0.2 eV (0.61 on average) were 25% off, and 100% had the right sign. So rev-vdW-DF2 missed our pass mark (0.2 eV and 25%, with differences under 50% off and 85% right in sign). Trends between faces are barely tested. No measured case had a halogen, a precursor or a large ligand, or was on Mo or a compound.", "A random 75 early fragments were searched again, about three times as hard and from another seed. In rev-vdW-DF2 that found a state over 0.1 eV lower (3% of a mean formation energy) in 6 of them, by at most 0.8 eV. The larger ones among them had had about 50 to 65 starts on PET-MAD, where later ones have 112."], "formation_energy_eV": {"reaction": "CH4(g) → C* + 2 H2(g)", "rev-vdW-DF2": 2.43, "r²SCAN+rVV10": 2.56, "optB88-vdW": 2.44, "RPBE": 2.87, "range": "0.44 eV, 17% of their mean size (0.13 eV without RPBE)", "signs": "agree"}, "in_rev-vdW-DF2": {"bonded": "C to 2 Al and 2 Ir", "bonds_to_the_slab_Å": {"C1–Al(s)": [1.97, 1.97], "C1–Ir(s)": [2.04, 2.04]}, "bader_charge_e": -1.51, "work_function_eV": {"clean": 5.22, "with_it": 5.1}, "d_band_centre_of_the_bonded_atoms_when_clean_eV": -1.69, "largest_move_of_a_slab_atom_Å": 0.49, "wavenumbers_cm-1": "265 575 716", "poses_and_their_eV_above_it_on_the_structures_mesh": [["C to 2 Al and 2 Ir", 0.0], ["C to 2 Al and 2 Ir", 0.05]], "structure_Å": "C1 0.00 0.00 0.31; Al(s) 1.13 1.60 0.17; Al(s) -1.13 -1.60 0.17; Ir(s) -1.60 1.13 -0.24; Ir(s) 1.60 -1.13 -0.24"}, "run_times": ["a search for a fragment's poses with the learned potential PET-MAD (65 atoms): 49 s on 16 vCPUs (Intel Xeon).", "relaxations with a learned potential, and not DFT (65 atoms): 3 s on one shared H100.", "rev-vdW-DF2 relaxation of a slab, 5 runs (64 to 65 atoms): 18 to 96 s each on 16 vCPUs (AMD EPYC, Intel Xeon).", "rev-vdW-DF2 single point on a slab, with a search for lower electronic states, 3 runs (64 to 65 atoms): 11 to 136 s each on 16 vCPUs (AMD EPYC).", "r²SCAN+rVV10 single point on a slab, with a search for lower electronic states, 2 runs (64 to 65 atoms): 68 to 82 s each on 16 vCPUs (AMD EPYC).", "optB88-vdW single point on a slab, with a search for lower electronic states, 2 runs (64 to 65 atoms): 19 to 24 s each on 16 vCPUs (AMD EPYC).", "RPBE single point on a slab, with a search for lower electronic states, 2 runs (64 to 65 atoms): 17 s each on 16 vCPUs (AMD EPYC).", "rev-vdW-DF2 force constants of an adsorbate by finite differences in the DFT code (65 atoms): 82 s on 16 vCPUs (AMD EPYC)."]}